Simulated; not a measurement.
{"formula": "Rb3DyHo2O6", "space_group": "C2/m", "property": "refractive index and optical absorption", "method": {"name": "r²SCAN by independent particles, moved to HSE06's gap, without excitons, local fields, phonons or spin–orbit coupling", "program": "our DFT code", "known_error": "We have no test with 4f electrons held in the core, and in our tests on 54 other crystals with direct gaps over 1.2 eV, it missed the refractive index measured below the gap by 3% on average."}, "notes": ["The 4f electrons of Dy and Ho are held in the core, so every transition from or to them is missing, and the real crystal can absorb light below these onsets.", "Coordinates of k are in the reciprocal axes of the conventional cell.", "The remaining notes are on the crystal's structure and ground state.", "Dy and Ho are calculated as trivalent, with their 4f electrons held in the core, so those moments and levels are left out. Their PAW files are pslibrary's, regenerated with an added f projector that was set by agreement with VASP.", "The gap in r²SCAN is usually too narrow, but the 4f levels that are left out, above all Pr's and Tb's, can really lie inside a wide gap, and make the real one narrower still."], "structure": {"cell": {"a": 5.998, "b": 10.389, "c": 6.804, "beta": 107.09}, "sites": [["Rb", "2a", 0, 0, 0], ["Rb", "4g", 0, 0.3333, 0], ["Dy", "2d", 0, 0.5, 0.5], ["Ho", "4h", 0, 0.1667, 0.5], ["O", "4i", 0.2236, 0, 0.6752], ["O", "8j", 0.2258, 0.3326, 0.6752]], "relaxed_in": "r²SCAN", "starting_structure": "a calculated one from the Alexandria database"}, "values": {"refractive_index_at_long_wavelengths": 1.83, "electronic_permittivity": 3.34, "refractive_index_at_589_nm": 1.86, "refractive_index_at_589_nm_by_polarisation": {"perpendicular to the ab plane": 1.81, "along a": 1.88, "along b": 1.88}, "birefringence_at_long_wavelengths": 0.061, "birefringence_at_589_nm": 0.065, "abbe_number": 42, "onset_of_direct_absorption_at_1_per_μm_eV": 5.27, "onset_above_band_gap_eV": 0.17, "onset_of_direct_absorption_at_10_per_μm_eV": 5.57, "direct_absorption_at_589_nm_per_μm": 0, "efficiency_of_an_ideal_solar_cell_0.5_μm_thick_by_direct_absorption_percent": 0.0}, "ground_state": {"method": "r²SCAN", "program": "our DFT code", "energy_above_hull_meV_per_atom": 2, "magnetic_order_without_4f_moments": "none"}, "notes_on_the_results": {"notes": ["Every transition is moved up by 1.00 eV, which makes the least direct gap 5.19 eV, as in HSE06. The band gap in HSE06 is 5.09 eV, and without phonons nothing is absorbed between the two.", "The transition across r²SCAN's least direct gap, at a point near k = (0.5, 0.41, −0.5), is forbidden or nearly so: its Kane energy 2|p|²/m is under 0.01 eV. The first transition at that point whose mean Kane energy is 1 eV or more lies 2.79 eV higher.", "The polarisations' onsets lie close together: their spread, from where one reaches 1 per μm to where all do, is 0.05 eV.", "Up to 12 eV, the mean ε₂, smoothed by 0.1 eV, has peaks of 2.7 at 7.3 eV, 3.0 at 8.0 eV and 4.7 at 9.7 eV.", "The onsets share the error of HSE06's gap. In our tests on crystals other than halides to which it gave 4 to 6 eV, HSE06 missed 14 measured band gaps by 0.4 eV on average, nearly always too narrow, and 28 edges of absorption by as much, either way."]}, "run_times": {"this_property": ["Our DFT code, HSE06 single point with band energies (12 atoms, 30 k-points, bands at 8 k-points): 70 s on 16 vCPUs (Intel Xeon).", "Our DFT code, r²SCAN single point with independent-particle optics (12 atoms, 100 k-points, 105 bands, k·p interpolation between the k-points): 65 s on 4 vCPUs (Intel Xeon).", "Our DFT code, r²SCAN single point with independent-particle optics (12 atoms, 100 k-points, 1 k-point for the optics, 38 empty bands): 29 s on 4 vCPUs (Intel Xeon).", "Together these used 25 vCPU-minutes."]}}